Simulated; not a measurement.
{"formula": "LaMgAgGe2", "space_group": "I-4m2", "property": "Bader charges", "method": {"name": "r²SCAN, with Bader's analysis of the density", "program": "our DFT code", "known_error": "In our tests on over 100 crystals, our DFT code's and VASP's mean charges of an element differed by 0.01 e in the median, and by about 0.3 e at most, in perchlorates, where our DFT code's match a calculation with all the electrons."}, "notes": ["A Bader charge is not an oxidation state: in a salt it's usually smaller, and in an alloy it also counts how the atoms share the space.", "Our own script averages the atoms' charges, and gives any maximum of the density on a bond between two like atoms of a non-metal or metalloid to those atoms.", "Electrons between the atoms, as in an electride, count as an atom's unless the density has a maximum there."], "structure": {"cell": {"a": 4.342, "c": 11.403}, "sites": [["La", "2a", 0, 0, 0], ["Mg", "2c", 0, 0.5, 0.25], ["Ag", "2d", 0, 0.5, 0.75], ["Ge", "4e", 0, 0, 0.3906]], "relaxed_in": "r²SCAN", "starting_structure": "a calculated one from the Alexandria database"}, "values": {"mean_charges_e": {"La": 1.5, "Mg": 1.56, "Ag": -0.58, "Ge": -1.23}, "mean_basin_volumes_Å3": {"La": 23.7, "Mg": 6.5, "Ag": 23.5, "Ge": 26.9}}, "ground_state": {"method": "r²SCAN", "program": "our DFT code", "energy_above_hull_meV_per_atom": 4, "magnetic_order": "none"}, "run_times": {"this_property": ["Our DFT code, r²SCAN single point with Bader charges (5 atoms, 864 k-points): 21 s on 4 vCPUs (AMD EPYC)."]}}